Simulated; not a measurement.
{"formula": "AgPS4", "space_group": "P-1", "property": "relaxed structure and formation energy", "method": {"name": "r²SCAN+rVV10", "program": "dft", "known_error": "On crystals of molecules or chains in our tests, it missed measured formation enthalpies by 0.07 eV per atom and volumes by 3% on average. Its competing phases and elements may have used any of our builds. Put on one zero, their energies agreed within 0.13 meV per atom in nine of ten, but about one magnetic run in fifty ended in another state."}, "notes": ["The hull is built from a list of measured and predicted phases of these elements, in the same method. Most of those were relaxed by a learned potential and then loosely by DFT, which in a few left the potential's cell as it was.", "In our tests the cohesive energies of 22 transition metals missed by 0.4 eV per atom on average, and a compound carries its elements' errors in proportion.", "A label such as Ag1 counts that element's sites, in the structure's order.", "The formation energy is relative to fcc Ag, black P (measured enthalpies usually start from red P or else from white P, which lies higher) and orthorhombic S₈.", "Our list of phases has no other structure of this formula, so none was compared.", "r²SCAN+rVV10 puts Cu's and Ag's filled d levels too high, so such a compound's gap is typically 0.6 to 1.1 eV too narrow, and can close."], "caution": "Some of these results are doubtful; see the notes after them.", "values": {"formation_energy_eV_per_atom": -0.113, "energy_above_hull_meV_per_atom": 89, "cohesive_energy_eV_per_atom": 3.28, "band_gap_eV": 0.55, "gap_is_direct": false, "least_direct_gap_eV": 0.93, "density_g_per_cm3": 2.9, "volume_Å3_per_atom": 25.52, "magnetic_order": "none", "dimensions_of_bonding": 1, "is_polar": false, "nearest_neighbours_Å": {"P–S": 2.03, "Ag–S": 2.37}, "neighbours": {"Ag1 and Ag2": "4 S at 2.37 to 2.39 Å [AgS₄ square, angles 82 to 98°]", "P": "4 S (1 at 2.03, 2 at 2.04 and 1 at 2.05 Å)", "S1, S2, S3 and S4": "1 P at 2.03 to 2.05 Å and 1 Ag at 2.37 to 2.39 Å (P–S–Ag 88 to 89°)"}, "lowest_mixture_of_other_formulas": [{"formula": "Ag4P2S7", "space_group": "C2/c", "share_of_atoms": 0.542, "formation_energy_eV_per_atom": -0.251, "structure_is_from": "the Materials Project"}, {"formula": "P2S7", "space_group": "P-1", "share_of_atoms": 0.375, "formation_energy_eV_per_atom": -0.174, "structure_is_from": "the Materials Project"}, {"formula": "S", "share_of_atoms": 0.083}], "energy_above_that_mixture_meV_per_atom": 89}, "structure": {"cell": {"a": 5.799, "b": 6.93, "c": 7.832, "alpha": 80.51, "beta": 91.74, "gamma": 81.06}, "sites": [["Ag", "1a", 0, 0, 0], ["Ag", "1h", 0.5, 0.5, 0.5], ["P", "2i", 0.212, 0.7378, 0.7413], ["S", "2i", 0.098, 0.257, 0.1438], ["S", "2i", 0.1843, 0.768, 0.4775], ["S", "2i", 0.332, 0.9678, 0.8293], ["S", "2i", 0.4333, 0.472, 0.8]], "relaxed_in": "r²SCAN+rVV10", "before_relaxation": {"source": "a calculated one from the Alexandria database", "space_group": "P-1", "cell": {"a": 6.317, "b": 7.359, "c": 8.505, "alpha": 81.88, "beta": 84.62, "gamma": 78.62}, "sites": [["Ag", "1a", 0, 0, 0], ["Ag", "1h", 0.5, 0.5, 0.5], ["P", "2i", 0.2398, 0.7534, 0.7446], ["S", "2i", 0.0625, 0.2405, 0.1439], ["S", "2i", 0.2452, 0.7888, 0.5012], ["S", "2i", 0.3338, 0.9651, 0.8376], ["S", "2i", 0.4446, 0.5, 0.783]]}}, "notes_on_the_results": {"notes": ["DFT reaches this structure both by itself and after a learned potential has taken the relaxation's first steps. No distortion of lower symmetry was looked for, except any that an order of spins or orbitals brings, so the crystal may be unstable against one.", "With a gap as narrow as this crystal's, r²SCAN+rVV10 can put the wrong valley lowest, as it does in Ge.", "The crystal's relaxation moved far from the starting structure.", "Through its 4 S, each Ag shares edges with 2 P. Through its 4 S, P shares edges with 2 Ag.", "The strongest bonds, judged by their lengths, form chains, and the shortest contact between those is S–S at 3.30 Å.", "No moments survive from a start with parallel spins.", "The band gap is indirect, from the zone-boundary point k = (0.5, 0, −0.5) to the zone-boundary point k = (0.5, 0.5, 0). The least direct gap lies at a point near k = (0.35, 0.14, −0.07). Here k is in the reciprocal axes of the conventional cell."]}, "run_times": {"relaxation_and_ground_state": ["The learned potential PET-MAD, first guess at the structure, which DFT may not use (12 atoms): 17 s on 4 vCPUs (Intel Xeon).", "r²SCAN+rVV10 single point, 4 runs (12 atoms): from 8 s (24 k-points, spin-polarised) to 14 s (144 k-points) on 16 vCPUs (AMD EPYC), summing to 44 s.", "r²SCAN+rVV10 relaxation, 5 runs (12 atoms): from 8 s (72 k-points, 2 steps) to 24 s (60 k-points, 12 steps) on 16 vCPUs, summing to 71 s.", "r²SCAN+rVV10 single point with band energies, 3 runs (12 atoms, 80 k-points): from 7 s (bands at 15 k-points) to 16 s (bands at 235 k-points) on 16 vCPUs (AMD EPYC), summing to 34 s.", "Together these used 41 vCPU-minutes."]}}